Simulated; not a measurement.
{"material": "amorphous SiO₂/largely crystalline HfO₂ with an oxide layer of Ac, at 3.6×10¹⁴ cations/cm²", "family": "thinner and thicker dipole layers between amorphous silica and largely crystalline hafnia", "design": {"dopant": "Ac", "codopant": null, "share": 50, "cations": 4}, "added_cations_1e14_per_cm2": {"Ac": 3.63}, "method": "Learned potentials made this structure. NEP89 quenched the two films, and PET-MAD relaxed them, and then, with every mass set to 25 u, melted the middle of the stack at 5000 K, held it at 3200 K for 4.5 ps, cooled it to 1400 K in 9 ps and then to 100 K, and relaxed it. r²SCAN at 500 eV (PAW, Γ point, dipole correction) then relaxed it for up to 12 steps, towards 0.12 eV/Å. Atoms tagged 0 stayed where the potentials put them, and those tagged 2 moved as one body. The undoped stacks' and crystalline oxides' values were calculated beforehand in the DFT code, with the same PAW files. A threshold shift is the vacuum step of a blank, which is the same stack with a layer of HfO₂, less this stack's. The blank's layer has as many cations as this one. What HSE06 adds to the blank is taken from a blank with eight. No cell was tested for whether bonds still join the silica to the hafnia.", "check_against_measurements": "At this dose the method failed its check. With La, Al and Y, mean shifts from the blank were 0.165 V off, where predicting no shift gives 0.166, though the three came out in the measured order. From the stack with no layer, which wasn't the check's zero, they were 0.05 V off. The measured values were interpolated or scaled from other doses, and the other elements and quantities are unchecked at this one. No measured shift was compared for Ac.", "limits": "There is no silicon channel, gate metal or fixed charge, and the layer was put at the interface by hand. The potentials have no explicit long-range electrostatics. PET-MAD's energies favour large dipoles more than r²SCAN's do, so it probably exaggerates differences between layers. The slab's free faces can set its gap. The melt's height is fixed by an assumed volume for each oxide, which the added thickness mostly repeats.", "note": "This is one small glass. Its step scatters from glass to glass by 0.6 to 1.2 V, depending on the layer, so only the mean of many is a prediction. A state's shares are as the DFT code divides it among the atoms, and another division would give other shares.", "zero_of_the_shifts": "The blank only adds HfO₂ to HfO₂, which should shift nothing, yet its vacuum step lies 0.21 ± 0.05 V from that of the stack with no layer, for an unknown cause. So the zero of these shifts is unsure by about that much, and those from the blank were mostly more negative than the measured ones.", "threshold_shift_of_all_cells_V": {"mean": -0.321, "standard_error": 0.074, "cells": 128, "mean_from_the_stack_with_no_layer": -0.108}, "r2SCAN": {"vacuum_step_hafnia_less_silica_eV": -0.374, "slab_gap_eV": 4.109, "highest_filled_state_shares": {"O": 0.95, "Si": 0.0, "Hf": 0.04, "Ac": 0.0}, "lowest_empty_state_shares": {"O": 0.62, "Si": 0.06, "Hf": 0.11, "Ac": 0.21}, "threshold_shift_V": 0.048, "largest_force_left_eV_per_angstrom": 0.109, "dopants": {"Ac": {"effective_coordination_number": 5.11, "oxygen_bond_angstrom": 2.494, "share_of_its_oxygens_on_Si": 0.47, "share_of_its_oxygens_on_Hf": 0.63}}, "Si_O_Si_bridges": 43, "oxygens_on_one_Si": 10, "O_O_bonds": 0}, "structure_from_the_learned_potentials": {"cell_angstrom": [10.5, 10.5, 29.0], "elements": "O Si O O O O Si O O O Si O O O Si O O Si O Si O Si O O O Si O Si Si O Si Si O O O O Si O O O O O Si O O O O O Si Si Si Si O O O O O O O O Si O O Si Si Si O O Si O Si O Hf O O O Hf Hf Hf O O O Hf Hf O O O Hf Hf O O Hf O O O O Hf O O Hf Hf Hf O O O O O O Hf O Hf O O O O O Hf O Hf Hf O Hf O Hf O O O O O O Hf O Hf O O O O O Hf Hf O O O O O Ac O O O Ac O O Ac Ac", "tags": "1010111101100101101110101000101111011100001000010010101001000001011011002222222111221221121211111221122211222111212121212121212122112212121112111111111111", "positions_angstrom": [[8.651, 5.121, 15.446], [9.276, 6.598, 9.118], [2.712, 0.004, 11.399], [2.996, 5.014, 5.401], [8.8, 2.043, 13.089], [9.269, 8.505, 11.384], [8.82, 5.288, 13.875], [0.02, 10.3, 12.762], [1.563, 6.036, 7.132], [8.729, 6.173, 10.581], [1.719, 0.823, 10.355], [9.256, 2.443, 7.686], [2.486, 1.594, 9.126], [8.491, 0.345, 11.04], [8.118, 1.306, 7.575], [0.419, 10.366, 10.122], [4.25, 8.013, 11.1], [5.619, 5.34, 8.672], [5.186, 0.023, 11.48], [4.062, 9.623, 10.811], [6.272, 2.557, 13.9], [3.418, 9.474, 7.655], [1.014, 6.899, 12.69], [8.483, 7.932, 8.6], [4.138, 4.81, 15.16], [4.455, 5.193, 6.104], [5.246, 6.572, 5.742], [1.819, 4.564, 6.468], [3.701, 5.719, 13.911], [4.248, 5.209, 7.762], [1.035, 5.333, 12.684], [0.242, 3.281, 10.512], [2.942, 9.324, 15.834], [10.408, 4.717, 13.773], [0.328, 7.123, 9.064], [6.738, 7.434, 11.661], [9.832, 10.014, 11.342], [0.564, 4.625, 11.319], [0.644, 3.569, 8.973], [4.739, 2.2, 7.818], [10.146, 8.079, 6.69], [4.772, 8.794, 7.079], [8.341, 7.253, 11.733], [6.522, 4.073, 8.153], [7.016, 1.912, 6.541], [3.622, 9.763, 9.258], [6.17, 6.789, 8.2], [4.807, 5.995, 12.76], [5.922, 2.996, 7.062], [5.887, 7.631, 6.826], [7.96, 1.72, 10.429], [8.675, 8.676, 7.174], [1.198, 2.138, 11.196], [8.685, 10.321, 7.223], [9.19, 2.807, 10.432], [0.257, 4.085, 6.365], [2.465, 3.141, 6.99], [7.815, 4.467, 12.917], [2.119, 8.528, 7.508], [7.323, 1.287, 8.989], [10.026, 3.853, 7.819], [3.101, 0.407, 6.922], [5.366, 3.873, 5.802], [5.28, 6.773, 11.411], [0.922, 7.451, 7.571], [7.477, 2.881, 12.888], [6.837, 2.45, 11.398], [9.201, 5.213, 8.219], [3.893, 8.002, 15.917], [5.329, 5.572, 10.266], [3.167, 1.871, 7.67], [7.318, 8.254, 6.336], [9.715, 2.396, 22.069], [8.36, 9.4, 23.53], [3.109, 5.896, 23.54], [8.36, 5.895, 23.531], [9.728, 5.894, 22.063], [7.058, 4.143, 23.169], [9.728, 9.397, 22.061], [4.37, 5.964, 19.951], [1.934, 2.468, 19.491], [3.936, 1.468, 14.756], [1.813, 7.645, 23.17], [7.065, 7.646, 23.161], [9.939, 5.879, 19.94], [8.301, 0.66, 21.579], [5.91, 2.398, 23.598], [2.639, 0.885, 16.127], [7.882, 6.847, 19.576], [3.052, 4.138, 21.588], [9.265, 2.318, 15.756], [1.805, 0.648, 23.177], [8.779, 9.655, 14.846], [3.89, 9.422, 19.766], [4.615, 2.378, 20.009], [3.231, 7.144, 14.597], [3.245, 7.596, 19.358], [0.657, 2.396, 23.599], [5.58, 4.143, 21.785], [10.357, 3.916, 15.977], [0.641, 3.878, 19.597], [4.475, 5.896, 22.067], [0.332, 4.143, 21.786], [5.92, 5.901, 23.589], [0.059, 8.263, 16.791], [6.967, 1.922, 18.489], [3.064, 7.648, 21.585], [5.579, 0.65, 21.785], [4.463, 2.397, 22.076], [9.678, 2.376, 19.912], [8.389, 0.955, 19.385], [4.591, 4.073, 17.656], [5.921, 9.394, 23.591], [4.126, 1.211, 17.521], [5.59, 7.647, 21.773], [1.317, 7.93, 19.016], [7.058, 0.649, 23.168], [8.784, 6.812, 17.819], [4.475, 9.398, 22.069], [9.617, 0.826, 14.449], [3.101, 2.399, 23.558], [0.216, 9.612, 18.265], [8.302, 4.137, 21.581], [5.291, 4.238, 19.491], [0.668, 5.899, 23.593], [6.955, 5.152, 19.264], [3.109, 9.399, 23.541], [1.947, 5.275, 18.678], [0.331, 0.65, 21.786], [3.05, 0.66, 21.59], [2.864, 4.817, 16.829], [10.153, 4.288, 17.87], [1.807, 4.143, 23.176], [8.352, 2.398, 23.548], [0.941, 0.454, 15.159], [0.342, 7.646, 21.776], [1.854, 3.129, 16.296], [8.315, 7.648, 21.576], [3.259, 0.977, 19.361], [0.25, 6.458, 17.954], [6.879, 8.319, 18.852], [0.667, 9.393, 23.592], [1.105, 5.753, 16.173], [3.534, 7.104, 17.28], [8.736, 6.8, 13.271], [5.941, 2.444, 16.435], [5.439, 8.233, 15.733], [1.775, 0.274, 18.039], [9.029, 0.083, 17.689], [0.794, 8.44, 14.452], [9.622, 9.606, 19.946], [2.52, 4.823, 13.161], [4.343, 1.928, 12.571], [7.602, 8.505, 16.59]]}, "structure_after_r2SCAN": {"cell_angstrom": [10.5, 10.5, 29.0], "elements": "O Si O O O O Si O O O Si O O O Si O O Si O Si O Si O O O Si O Si Si O Si Si O O O O Si O O O O O Si O O O O O Si Si Si Si O O O O O O O O Si O O Si Si Si O O Si O Si O Hf O O O Hf Hf Hf O O O Hf Hf O O O Hf Hf O O Hf O O O O Hf O O Hf Hf Hf O O O O O O Hf O Hf O O O O O Hf O Hf Hf O Hf O Hf O O O O O O Hf O Hf O O O O O Hf Hf O O O O O Ac O O O Ac O O Ac Ac", "tags": "1010111101100101101110101000101111011100001000010010101001000001011011002222222111221221121211111221122211222111212121212121212122112212121112111111111111", "positions_angstrom": [[8.626, 5.165, 15.436], [9.276, 6.598, 9.118], [2.707, 0.008, 11.384], [2.996, 5.014, 5.401], [8.836, 2.132, 13.025], [9.226, 8.516, 11.33], [8.787, 5.319, 13.866], [0.0, 10.302, 12.733], [1.563, 6.036, 7.132], [8.708, 6.177, 10.57], [1.704, 0.818, 10.349], [9.256, 2.443, 7.686], [2.486, 1.594, 9.126], [8.484, 0.367, 11.032], [8.118, 1.306, 7.575], [0.408, 10.359, 10.098], [4.208, 7.999, 11.091], [5.619, 5.34, 8.672], [5.192, -0.01, 11.47], [4.053, 9.614, 10.813], [6.291, 2.529, 13.903], [3.418, 9.474, 7.655], [0.966, 6.939, 12.64], [8.483, 7.932, 8.6], [4.074, 4.844, 15.176], [4.455, 5.193, 6.104], [5.246, 6.572, 5.742], [1.819, 4.564, 6.468], [3.653, 5.75, 13.922], [4.248, 5.209, 7.762], [0.996, 5.375, 12.667], [0.23, 3.287, 10.514], [2.836, 9.34, 15.863], [10.366, 4.747, 13.74], [0.328, 7.123, 9.064], [6.706, 7.438, 11.637], [9.813, 10.014, 11.32], [0.558, 4.634, 11.302], [0.644, 3.569, 8.973], [4.739, 2.2, 7.818], [10.146, 8.079, 6.69], [4.772, 8.794, 7.079], [8.311, 7.267, 11.716], [6.522, 4.073, 8.153], [7.016, 1.912, 6.541], [3.622, 9.763, 9.258], [6.17, 6.789, 8.2], [4.776, 6.015, 12.775], [5.922, 2.996, 7.062], [5.887, 7.631, 6.826], [7.951, 1.743, 10.433], [8.675, 8.676, 7.174], [1.18, 2.133, 11.185], [8.685, 10.321, 7.223], [9.178, 2.829, 10.389], [0.257, 4.085, 6.365], [2.465, 3.141, 6.99], [7.752, 4.51, 12.924], [2.119, 8.528, 7.508], [7.323, 1.287, 8.989], [10.026, 3.853, 7.819], [3.101, 0.407, 6.922], [5.366, 3.873, 5.802], [5.246, 6.775, 11.417], [0.922, 7.451, 7.571], [7.468, 2.911, 12.88], [6.83, 2.484, 11.385], [9.201, 5.213, 8.219], [3.808, 8.032, 15.932], [5.308, 5.576, 10.259], [3.167, 1.871, 7.67], [7.318, 8.254, 6.336], [9.591, 2.367, 22.096], [8.236, 9.371, 23.556], [2.986, 5.867, 23.566], [8.236, 5.866, 23.557], [9.604, 5.866, 22.089], [6.934, 4.114, 23.195], [9.604, 9.368, 22.087], [4.24, 5.919, 19.974], [1.807, 2.46, 19.518], [3.915, 1.464, 14.844], [1.689, 7.617, 23.196], [6.941, 7.618, 23.187], [9.846, 5.863, 19.962], [8.178, 0.631, 21.606], [5.786, 2.369, 23.624], [2.54, 0.915, 16.169], [7.781, 6.862, 19.587], [2.928, 4.109, 21.615], [9.195, 2.329, 15.73], [1.681, 0.619, 23.203], [8.718, 9.718, 14.8], [3.758, 9.385, 19.789], [4.475, 2.353, 20.045], [3.167, 7.178, 14.593], [3.122, 7.56, 19.383], [0.534, 2.367, 23.625], [5.457, 4.115, 21.811], [10.295, 3.915, 15.985], [0.516, 3.875, 19.619], [4.352, 5.867, 22.093], [0.208, 4.115, 21.813], [5.796, 5.872, 23.616], [-0.089, 8.278, 16.809], [6.852, 2.001, 18.596], [2.94, 7.619, 21.611], [5.456, 0.621, 21.811], [4.339, 2.368, 22.102], [9.565, 2.357, 19.938], [8.256, 0.95, 19.42], [4.493, 4.059, 17.686], [5.797, 9.366, 23.617], [4.024, 1.184, 17.574], [5.466, 7.619, 21.799], [1.208, 7.93, 19.011], [6.934, 0.62, 23.194], [8.669, 6.779, 17.833], [4.351, 9.369, 22.095], [9.578, 0.867, 14.401], [2.977, 2.37, 23.584], [0.092, 9.612, 18.292], [8.178, 4.108, 21.607], [5.199, 4.203, 19.521], [0.544, 5.871, 23.62], [6.83, 5.184, 19.327], [2.985, 9.37, 23.567], [1.844, 5.275, 18.685], [0.208, 0.622, 21.812], [2.926, 0.631, 21.616], [2.795, 4.834, 16.853], [10.057, 4.273, 17.868], [1.683, 4.114, 23.202], [8.228, 2.369, 23.575], [0.888, 0.5, 15.112], [0.218, 7.618, 21.802], [1.786, 3.135, 16.29], [8.191, 7.619, 21.602], [3.136, 0.963, 19.386], [0.134, 6.458, 17.955], [6.816, 8.353, 18.884], [0.544, 9.364, 23.618], [1.02, 5.76, 16.186], [3.451, 7.109, 17.281], [8.704, 6.83, 13.254], [5.846, 2.398, 16.436], [5.344, 8.303, 15.722], [1.639, 0.285, 18.051], [8.9, 0.094, 17.724], [0.742, 8.461, 14.476], [9.526, 9.582, 19.977], [2.479, 4.868, 13.153], [4.329, 1.887, 12.621], [7.547, 8.535, 16.582]]}, "run_times": ["melt and quench of 2 cells with the learned potential PET-MAD, 64 runs (154 atoms): 1,925 to 4,629 s each on 4 vCPUs (AMD EPYC, Intel Xeon).", "r²SCAN relaxation, 128 runs (154 atoms): 229 to 1,231 s each on 16 vCPUs (AMD EPYC, Intel Xeon).", "HSE06 single point, 4 runs (154 atoms): 626 to 1,275 s each on 16 vCPUs (AMD EPYC)."]}